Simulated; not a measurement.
{"material": "amorphous Hf₈₂Mg₁₃La₅ oxide", "family": "amorphous high-κ oxides", "design": {"base": "Hf", "second": "La", "second_percent": 5, "third": "Mg", "third_percent": 13, "fourth": null, "fourth_percent": 0, "nitrogen": 0}, "nominal_atomic_percent": {"Hf": 28.82, "La": 1.76, "Mg": 4.57, "O": 64.85}, "method": "One cell of this glass, which learned potentials quenched from the melt and DFT then relaxed. One cell's values scatter about the glass's. Springs kept the hot anions from pairing. So fast a quench leaves more disorder than a real glass has, and the composition may really crystallise or unmix. VASP then calculated the cells in r²SCAN+rVV10 at one k-point, without spin. A cell counts as relaxed if no force is over 0.15 eV/Å. A learned potential proposes how the ions follow a strain or a field, and directions in which it slides are pinned. That can leave one cell's modulus a fifth too high. The moduli are Voigt's averages, an upper bound. Neighbours are counted within 1.32 times the cation's usual distance to its three nearest anions, and their means are over the cations. The mean bond length averages each kind of bond's median. The formation energy is from the elements' crystals and molecules, whose runs had their own cutoff and k-meshes, with no correction. The electrons' responses are plain r²SCAN's. The spectrum is of independent electrons on a finer mesh, with the empty bands raised by HSE06's shift. Tauc's line is fitted where α is 30,000 to 200,000 per cm, and no gap is given where it ends well below the cells' lowest transitions. The index is at 633 nm, from ε∞ in a finite field, with that spectrum's dispersion.", "check_against_measurements": {"summary": "Against measurements on dense films and bulk glasses of oxides and oxynitrides, this method's mean error, and its root-mean-square error in a change, were: density 1% low and 5% (45 cases); Young's modulus 18% low and 21% (29 cases); index 1% high and 3% (34 cases); dielectric constant κ 3% low and 37% (76 cases); Tauc gap 13% low and 23% (31 cases, and 1 with no value). Over amorphous materials of all sorts, they were 1% high and 2% for 50 bond lengths, and 1% high and 13% for 53 coordination numbers. No formation energy or thermal conductivity was compared.", "properties": {"density": {"bar": "met", "least_change_taken_as_resolved": "12%"}, "Young's modulus": {"bar": "missed, with an error in a change of 21% (23% among films), against a bar of 11% and 64% for predicting no change", "least_change_taken_as_resolved": "26%"}, "refractive index": {"bar": "missed, with an error in a change of 4.1% among films, against a bar of 3.5% and 19% for predicting no change", "least_change_taken_as_resolved": "7%"}, "dielectric constant κ": {"bar": "missed, with an error in a change of 37% (45% among films), against a bar of 15% and 90% for predicting no change", "least_change_taken_as_resolved": "57%"}, "Tauc gap": {"bar": "missed, with an error in a change of 23%, against a bar of 9% and 39% for predicting no change", "least_change_taken_as_resolved": "26%"}, "mean bond length": {"bar": "missed, with an error in a change of 2.7% among films, against a bar of 2% and 22% for predicting no change", "least_change_taken_as_resolved": "4%"}, "mean coordination number": {"bar": "missed, with an error in a change of 13% (15% among films), against a bar of 10% and 69% for predicting no change", "least_change_taken_as_resolved": "17%"}}}, "atoms_in_the_cell": {"Hf": 29, "La": 2, "Mg": 5, "O": 66}, "density_g_per_cm3": 8.565, "youngs_modulus_gpa": 139.7, "mean_coordination": 6.194, "mean_bond_length_angstrom": 2.125, "formation_energy_ev_per_atom": -3.669, "static_dielectric_constant": 16.476, "refractive_index": 2.03, "tauc_gap_ev": 5.549, "bulk_modulus_gpa": 111.277, "shear_modulus_gpa": 54.115, "electronic_dielectric_constant": 4.009, "hse06_gap_between_levels_at_gamma_ev": 5.287, "failures": [], "structure_from_the_learned_potential": {"cubic_cell_side_angstrom": 10.914, "positions_angstrom": {"Hf": [[1.439, 4.189, 10.076], [8.365, 4.837, 3.288], [4.889, 1.012, 7.207], [10.744, 4.402, 6.378], [7.603, 3.583, 8.171], [5.755, 3.988, 5.108], [10.339, 1.282, 7.255], [10.28, 9.794, 10.357], [1.844, 1.197, 4.662], [9.698, 7.674, 2.13], [4.646, 3.216, 9.874], [6.995, 7.642, 4.327], [1.972, 0.78, 9.993], [3.18, 3.161, 1.967], [9.978, 10.134, 4.595], [7.168, 8.098, 10.717], [6.272, 2.685, 1.995], [4.428, 10.793, 1.309], [0.389, 4.221, 2.957], [1.574, 7.695, 10.37], [6.957, 0.675, 10.03], [7.665, 10.298, 2.197], [9.61, 6.318, 9.245], [4.161, 9.338, 5.384], [7.207, 0.973, 4.768], [4.246, 7.33, 2.104], [2.871, 5.941, 5.096], [4.449, 6.376, 9.968], [9.083, 3.035, 0.168]], "La": [[8.004, 9.357, 7.417], [1.01, 9.006, 7.246]], "Mg": [[10.264, 0.927, 1.977], [2.283, 2.678, 7.275], [4.323, 9.344, 8.924], [1.513, 9.535, 2.674], [6.486, 6.437, 7.709]], "O": [[0.557, 8.48, 0.995], [1.167, 1.316, 8.297], [5.739, 10.682, 5.623], [10.832, 3.02, 10.226], [3.373, 1.636, 5.929], [2.791, 10.226, 4.372], [9.913, 5.894, 7.346], [10.172, 2.902, 1.966], [3.335, 4.731, 9.504], [2.73, 2.566, 10.845], [5.649, 6.913, 0.721], [4.074, 4.668, 5.945], [1.448, 9.701, 9.612], [8.74, 6.8, 3.842], [9.303, 3.078, 7.17], [0.539, 5.95, 10.232], [9.453, 9.921, 1.408], [8.454, 1.893, 9.425], [6.218, 2.231, 6.116], [5.812, 4.951, 9.164], [6.121, 2.29, 8.729], [7.293, 2.963, 3.873], [10.05, 10.561, 8.402], [10.055, 5.641, 2.141], [3.706, 10.624, 10.397], [9.775, 4.132, 4.463], [6.249, 9.933, 0.62], [0.699, 2.47, 5.949], [7.792, 9.577, 4.24], [8.84, 0.652, 3.445], [3.085, 7.628, 8.998], [5.479, 1.589, 0.285], [6.518, 5.565, 3.988], [8.572, 4.54, 9.68], [1.045, 5.303, 4.917], [9.847, 8.844, 6.158], [3.38, 5.967, 3.227], [4.789, 3.213, 3.364], [5.987, 10.645, 8.492], [1.885, 2.956, 3.573], [0.492, 0.013, 5.897], [8.69, 0.514, 6.096], [3.051, 6.761, 0.546], [6.088, 0.649, 2.846], [4.85, 3.9, 0.927], [1.195, 4.205, 7.933], [3.386, 9.135, 1.88], [1.665, 4.4, 1.366], [3.683, 10.085, 7.217], [2.921, 7.75, 5.862], [3.645, 1.965, 8.561], [0.555, 0.26, 3.329], [5.103, 8.224, 3.786], [10.721, 8.058, 9.114], [6.493, 7.773, 6.229], [5.628, 7.873, 9.228], [9.03, 7.357, 0.153], [7.689, 4.054, 1.472], [10.823, 8.629, 3.543], [7.925, 7.302, 8.795], [6.927, 4.765, 6.687], [0.325, 0.509, 0.228], [8.16, 9.816, 9.935], [7.979, 1.35, 0.979], [7.584, 8.219, 2.048], [3.196, 1.154, 2.133]]}}, "structure_relaxed_by_dft": {"cubic_cell_side_angstrom": 10.874, "positions_angstrom": {"Hf": [[1.442, 4.183, 10.034], [8.327, 4.815, 3.255], [4.867, 1.005, 7.185], [10.681, 4.391, 6.34], [7.542, 3.581, 8.137], [5.733, 3.976, 5.091], [10.288, 1.292, 7.242], [10.235, 9.749, 10.315], [1.844, 1.189, 4.64], [9.67, 7.645, 2.125], [4.619, 3.186, 9.845], [6.977, 7.607, 4.296], [1.97, 0.785, 9.958], [3.165, 3.162, 1.976], [9.947, 10.102, 4.589], [7.141, 8.06, 10.672], [6.247, 2.679, 1.977], [4.411, 10.737, 1.339], [0.386, 4.216, 2.945], [1.57, 7.672, 10.34], [6.92, 0.663, 10.0], [7.631, 10.257, 2.199], [9.582, 6.29, 9.213], [4.183, 9.278, 5.367], [7.186, 0.981, 4.752], [4.223, 7.271, 2.096], [2.845, 5.896, 5.107], [4.437, 6.341, 9.926], [9.064, 3.011, 0.149]], "La": [[7.975, 9.33, 7.388], [1.054, 9.003, 7.227]], "Mg": [[10.219, 0.916, 1.969], [2.264, 2.666, 7.242], [4.304, 9.31, 8.897], [1.508, 9.498, 2.666], [6.456, 6.435, 7.666]], "O": [[0.561, 8.451, 1.007], [1.166, 1.299, 8.257], [5.728, 10.654, 5.614], [10.809, 2.989, 10.152], [3.369, 1.637, 5.909], [2.803, 10.177, 4.359], [9.878, 5.896, 7.312], [10.138, 2.886, 1.946], [3.331, 4.707, 9.439], [2.72, 2.568, 10.815], [5.634, 6.883, 0.719], [4.061, 4.636, 5.956], [1.454, 9.675, 9.591], [8.727, 6.768, 3.839], [9.255, 3.087, 7.144], [0.53, 5.927, 10.203], [9.411, 9.879, 1.407], [8.415, 1.88, 9.367], [6.217, 2.24, 6.122], [5.815, 4.918, 9.115], [6.083, 2.266, 8.703], [7.262, 2.958, 3.853], [10.004, 10.52, 8.374], [10.002, 5.608, 2.103], [3.703, 10.586, 10.378], [9.718, 4.104, 4.439], [6.223, 9.891, 0.623], [0.686, 2.471, 5.924], [7.776, 9.545, 4.235], [8.802, 0.663, 3.429], [3.07, 7.598, 8.958], [5.448, 1.583, 0.296], [6.477, 5.557, 3.955], [8.549, 4.522, 9.648], [1.018, 5.28, 4.872], [9.821, 8.807, 6.139], [3.373, 5.912, 3.241], [4.77, 3.202, 3.36], [5.954, 10.591, 8.468], [1.876, 2.957, 3.574], [0.501, 0.025, 5.878], [8.674, 0.516, 6.072], [3.038, 6.708, 0.539], [6.053, 0.646, 2.839], [4.834, 3.904, 0.923], [1.193, 4.209, 7.891], [3.355, 9.073, 1.865], [1.658, 4.399, 1.363], [3.658, 10.045, 7.191], [2.917, 7.712, 5.843], [3.611, 1.933, 8.546], [0.554, 0.262, 3.315], [5.101, 8.225, 3.731], [10.701, 8.034, 9.084], [6.398, 7.773, 6.188], [5.612, 7.841, 9.194], [9.018, 7.359, 0.142], [7.661, 4.032, 1.441], [10.791, 8.591, 3.538], [7.899, 7.277, 8.754], [6.917, 4.776, 6.64], [0.31, 0.512, 0.226], [8.119, 9.781, 9.896], [7.946, 1.335, 0.968], [7.559, 8.177, 2.054], [3.172, 1.148, 2.137]]}}, "run_times": ["melt and quench on the learned potential PET-MAD-S 1.6 (with VASP's single points, to correct its pressure), 6 runs (100 to 102 atoms): 4,828 to 8,578 s each on 4 vCPUs (AMD EPYC).", "r²SCAN+rVV10 relaxation in VASP, 6 runs (100 to 102 atoms): 298 to 1,239 s each on 16 vCPUs (AMD EPYC, Intel Xeon).", "r²SCAN response to a field in VASP, 4 runs (100 to 102 atoms): 952 to 3,090 s each on 16 vCPUs (AMD EPYC, Intel Xeon).", "r²SCAN+rVV10 force constants in VASP, 4 runs (100 to 102 atoms): 606 to 1,863 s each on 16 vCPUs (AMD EPYC, Intel Xeon).", "r²SCAN+rVV10 elastic constants in VASP, 6 runs (100 to 102 atoms): 975 to 2,040 s each on 16 vCPUs (AMD EPYC, Intel Xeon).", "HSE06 levels in VASP, 4 runs (100 to 102 atoms): 390 to 455 s each on 16 vCPUs (AMD EPYC).", "r²SCAN optical spectrum in VASP, 4 runs (100 to 102 atoms): 601 to 1,026 s each on 16 vCPUs (AMD EPYC, Intel Xeon)."]}